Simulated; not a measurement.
{"formula": "Sc2Cu2In", "space_group": "P4/mbm", "property": "Bader charges", "method": {"name": "r²SCAN, with Bader's analysis of the density", "program": "our DFT code", "known_error": "In our tests on over 100 crystals, our DFT code's and VASP's mean charges of an element differed by 0.01 e in the median, and by about 0.3 e at most, in perchlorates, where our DFT code's match a calculation with all the electrons."}, "notes": ["A Bader charge is not an oxidation state: in a salt it's usually smaller, and in an alloy it also counts how the atoms share the space.", "Our own script averages the atoms' charges, and gives any maximum of the density on a bond between two like atoms of a non-metal or metalloid to those atoms.", "Electrons between the atoms, as in an electride, count as an atom's unless the density has a maximum there."], "values": {"mean_charges_e": {"Sc": 1.53, "Cu": -1.2, "In": -0.66}, "mean_basin_volumes_Å3": {"Sc": 11.6, "Cu": 20.1, "In": 26.1}}, "structure": {"cell": {"a": 7.211, "c": 3.442}, "sites": [["Sc", "4g", 0.1681, 0.6681, 0], ["Cu", "4h", 0.3772, 0.8772, 0.5], ["In", "2b", 0, 0, 0.5]], "relaxed_in": "r²SCAN", "starting_structure": "a calculated one from the Materials Project"}, "ground_state": {"method": "r²SCAN", "program": "our DFT code", "energy_above_hull_meV_per_atom": 0, "magnetic_order": "none"}, "run_times": {"this_property": ["Our DFT code, r²SCAN single point with Bader charges (10 atoms, 504 k-points): 21 s on 4 vCPUs (AMD EPYC)."]}}